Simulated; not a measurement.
{"formula": "PbTiO3", "space_group": "R-3c", "property": "dielectric response", "method": {"name": "r²SCAN perturbation theory, at 0 K", "program": "our DFT code", "known_error": "In our tests of r²SCAN on salts of Pb or Bi, without spin–orbit coupling, no electronic permittivity under 10 was compared with a measurement."}, "notes": ["The indices and the reflectance, at normal incidence, hold well below the gap and above the vibrations, and the polarisability is by Clausius and Mossotti's relation. A single permittivity is a mean over directions, and the single index and the reflectance follow from the mean electronic permittivity. The principal indices are listed lowest first, and the birefringence is their spread.", "Tensors have x along a and y in the plane of a and b, and a Born tensor is that of the atom at its site's listed position, with a row for each direction of the field.", "The listed frequencies are harmonic, at Γ and transverse, with each degenerate set given once, and a negative one is imaginary. Stability away from Γ wasn't calculated.", "The remaining notes are on the crystal's structure and ground state.", "A real form can lie above another if it is made at high pressure or temperature. DFT can also misrank two forms, as r²SCAN puts rutile above anatase, and hcp Co above bcc.", "The gap in r²SCAN is typically 20 to 30% too narrow, by our tests."], "caution": "The crystal's structure or ground state is in some doubt; see the notes after the results.", "values": {"static_permittivity": null, "electronic_permittivity": 7.59, "ionic_permittivity": null, "refractive_index": 2.76, "principal_refractive_indices": [2.751, 2.758, 2.758], "birefringence": 0.007, "reflectance_below_the_gap": 0.219, "electronic_polarisability_Å3_per_formula_unit": 9.99, "static_permittivity_tensor": null, "electronic_permittivity_tensor": [[7.61, 0, 0], [0, 7.61, 0], [0, 0, 7.57]], "born_charges_e": [{"site": "Pb", "mean": 3.85, "tensor": [[3.87, 0, 0], [0, 3.87, 0], [0, 0, 3.83]]}, {"site": "Ti", "mean": 7.08, "tensor": [[7.1, -0.03, 0], [0.03, 7.1, 0], [0, 0, 7.05]]}, {"site": "O", "mean": -3.65, "tensor": [[-2.59, 0, 0], [0, -4.72, -1.53], [0, -1.52, -3.63]]}], "infrared_active_frequencies_cm-1": [-172, -170, 102, 103, 247, 399, 478, 482], "permittivity_that_each_adds": null, "other_optical_frequencies_cm-1": [28, 58, 64, 85, 259, 378, 381, 398, 436, 800], "highest_polar_longitudinal_frequency_cm-1": 668}, "measured": ["Measured on PbTiO3 (P4mm): electronic permittivity 7 (300 K).", "Measured on PbTiO3 (P4mm): electronic permittivity 6.25.", "Measured on PbTiO3 (tetragonal, P4mm): highest zone-centre phonon 794 cm⁻¹ (single crystal, A1(LO3) mode, Raman).", "Measured on PbTiO3 (tetragonal perovskite, P4mm): highest zone-centre phonon 626.8 cm⁻¹ (ceramic, 300 K, unpolarised Raman).", "Measured on PbTiO3 (P4mm): refractive index 2.668 (ceramic, at 633 nm).", "Measured on PbTiO3 (P4mm): refractive index 2.668 (ceramic, at 633 nm, 300 K, ellipsometry).", "Measured on PbTiO3 (tetragonal, P4mm): refractive index 2.75 (at 589 nm)."], "structure": {"cell": {"a": 5.567, "c": 13.618}, "sites": [["Pb", "6a", 0, 0, 0.25], ["Ti", "6b", 0, 0, 0], ["O", "18e", 0.4816, 0, 0.25]], "relaxed_in": "r²SCAN", "starting_structure": "a calculated one from the Open Quantum Materials Database"}, "ground_state": {"method": "r²SCAN", "program": "our DFT code", "energy_above_hull_meV_per_atom": 29, "magnetic_order": "none"}, "repeats": [{"of": "the dielectric response", "report": ["Where the record gives no value, any figure that this repeat has for it isn't a value either.", "VASP calculated the response to a field from finite fields, and the vibrations at Γ from displacements in r²SCAN, for the crystal as our DFT code relaxed it.", "Electronic permittivity ε∞, with the ions held: 7.56 in the plane of a and b and 7.53 along c, with a mean of 7.55. Well below the gap and above the vibrations, the mean gives a refractive index of 2.747, and the birefringence is 0.005, with the lower index for a field along c.", "Born charges in e, as means over directions: Pb +3.85, Ti +7.05, O −3.63 (principal values −5.77, −2.58 and −2.54).", "The static permittivity is too unsure to count as a result. A vibration at Γ is imaginary, at 173i cm⁻¹, so in r²SCAN the crystal would distort, unless zero-point motion or heat holds it. The ions' response holds only at a minimum. Moving the atoms along the vibration at 173i cm⁻¹ would lower the space group to R3c. From the electrons and the real vibrations alone, the static permittivity would be 14.6 in the plane of a and b and 16.3 along c, with a mean of 15.1. That leaves out a polar vibration that came out imaginary or at zero, so a real crystal's value may be far higher for a field along that vibration's dipole.", "Optical vibrations at Γ, without the longitudinal shift, run from 173i to 798 cm⁻¹, and number 27. Other imaginary ones lie at 172i cm⁻¹. The lowest one's kinetic energy is 77% O and 19% Ti, and the highest one's 100% O. With the field that a long polar wave brings, the polar vibrations reach 666 cm⁻¹ at most, so the highest frequency is still the 798 of one that isn't polar.", "VASP's response to a field is on a fixed k-mesh, and unlike our DFT code's has no test of its own error. We set its finite fields up to 2.5 times as strong as those from which VASP warns of tunnelling.", "VASP gives no static permittivity. The ions' response is given only at a minimum."]}], "notes_on_the_results": {"notes": ["The static permittivity is too unsure to count as a result. A vibration at Γ is imaginary, at 172i cm⁻¹, so in r²SCAN the crystal would distort, unless zero-point motion or heat holds it. The ions' response holds only at a minimum. Moving the atoms along the vibration at 172i cm⁻¹ would lower the space group to R3c. From the electrons and the real vibrations alone, the static permittivity would be 16.3 in the plane of a and b and 18.4 along c, with a mean of 17.0. That leaves out a polar vibration that came out imaginary or at zero, so a real crystal's value may be far higher for a field along that vibration's dipole.", "The lowest optical vibration's kinetic energy is 78% O and 17% Ti, and the highest one's 100% O.", "The structure's symmetry forbids piezoelectricity.", "The remaining notes are on the crystal's structure and ground state.", "The crystal lies 29 meV per atom above another structure of this formula, a measured one (COD 2107521) in space group P4mm."]}, "run_times": {"this_property": ["Our DFT code, r²SCAN DFPT Γ-point phonons, permittivity and Born charges with their ground state (10 atoms, 5×5×5 k-mesh, further k-points of its own for the field's response): 24 s on 16 vCPUs (Intel Xeon)."]}}